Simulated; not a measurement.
{"formula": "Rb2InNpCl6", "space_group": "P2_1/c", "property": "orbital make-up of the electronic states", "method": {"name": "r²SCAN+U (U = 1 eV on Np), with Löwdin's projections of the states", "program": "dft", "known_error": "We haven't tested it with a U on an f shell, and without a U another choice of orbitals often changes a share by 10 to 60% of itself, and typically moves a centre by 0.1 eV, or by 0.3 for an early metal's d and 0.7 for a metal's p."}, "notes": ["The DFT code projects the states on free atoms' orbitals, made orthogonal by Löwdin's method, and our own script averages over energy, so counts and shares are approximate.", "A shell's centre is the mean energy of the middle 80% of its filled states, over all its element's atoms, and its marks are the means around their 10% and 90% points. Its count includes its share of the bonds, so a formally empty shell has one too.", "Energies are from the valence-band top, and states are counted down to −12 eV, or −17 for Rb 4p, In 5s, In 5p, Np 6d and Cl 3p. A shell may have gaps between its marks, so its centre is a mean and needn't be a level. Weight in a distant band can pull a mark far out, and the centre too.", "The U lowers the filled states of the shell that it acts on and raises the empty ones, so these figures depend on its size.", "In reality the 5f states of Np are much changed by spin–orbit coupling and by correlation, which are left out, so their figures are only a rough guide.", "The shares of the highest filled and the lowest empty state are means over any states that are degenerate with them. Those within 0.3 eV can differ, since a flatter band nearby can outweigh that state.", "The rest of the states lies in shells that aren't named, such as most elements' outer s, or in no orbital, as between the atoms. Most metals' empty p shells aren't projected on, so their neighbours' counts and shares take in part of that weight.", "The d shell of Np is wide enough to take in part of the neighbours' states, so its weight in the filled states can be too high.", "These states are calculated without spin–orbit coupling, which would split In 5p and Rb 4p.", "The remaining notes are on the crystal's structure and ground state.", "The ground state's moments on neptunium are the spins alone, without the orbital moments that spin–orbit coupling brings. The real moments on neptunium, and their order, may be quite different, or they may vanish.", "With spin–orbit coupling a gap in r²SCAN+U is usually too narrow, so it needn't be nearer the real one than the gap without.", "r²SCAN+U can choose the wrong magnetic order, or give one to a crystal that really has none."], "caution": "The crystal's structure or ground state is in some doubt; see the notes after the results.", "values": {"filled_shells": {"Rb 4p": {"electrons_per_atom": 6.0, "centre_eV": -10.74, "lower_mark_eV": -10.8, "upper_mark_eV": -10.7}, "In 5s": {"electrons_per_atom": 1.9, "centre_eV": -2.72, "lower_mark_eV": -5.1, "upper_mark_eV": -1.0}, "In 5p": {"electrons_per_atom": 0.7, "centre_eV": null, "lower_mark_eV": null, "upper_mark_eV": -3.1}, "Np 6d": {"electrons_per_atom": 1.7, "centre_eV": null, "lower_mark_eV": null, "upper_mark_eV": -3.2}, "Np 5f": {"electrons_per_atom": 4.2, "centre_eV": -0.39, "lower_mark_eV": -2.1, "upper_mark_eV": -0.1}, "Cl 3p": {"electrons_per_atom": 5.5, "centre_eV": -3.24, "lower_mark_eV": -4.1, "upper_mark_eV": -2.6}}, "shares_within_0.3_eV_of_the_valence_band_top_percent": {"Np 5f": 87, "Cl 3p": 10, "In 5s": 2, "the rest": 1}, "shares_within_0.3_eV_of_the_conduction_band_bottom_percent": {"Np 5f": 93, "Cl 3p": 2, "In 5p": 2, "the rest": 2}, "shares_of_the_highest_filled_state_percent": {"Np 5f": 71, "Cl 3p": 19, "In 5s": 9, "the rest": 1}, "shares_of_the_lowest_empty_state_percent": {"Np 5f": 95, "In 5p": 3, "the rest": 2}, "other_spins_edge_below_the_valence_band_top_eV": 0.89, "other_spins_edge_above_the_conduction_band_bottom_eV": 0.48, "top_and_bottom_have_opposite_spins": false}, "structure": {"cell": {"a": 7.618, "b": 8.294, "c": 13.089, "beta": 123.25}, "sites": [["Rb", "4e", 0.2149, 0.0783, 0.7472], ["In", "2a", 0, 0, 0], ["Np", "2d", 0.5, 0, 0.5], ["Cl", "4e", 0.1535, 0.1783, 0.4455], ["Cl", "4e", 0.2656, 0.7197, 0.4336], ["Cl", "4e", 0.3902, 0.0537, 0.2647]], "relaxed_in": "r²SCAN+U (U = 1 eV on Np)", "starting_structure": "a calculated one from the Alexandria database"}, "ground_state": {"method": "r²SCAN+U", "program": "dft", "energy_above_hull_meV_per_atom": 45, "magnetic_order": "ferromagnetic", "kind_of_order_is_decided_in_this_method": false}, "notes_on_the_results": {"notes": ["Part of In 5p lies far down, among the s bands, which pull its lower mark down to −15.3 eV, and can pull its centre too, which comes out at −5.68 eV, so neither is given as a value.", "Part of Np 6d lies far down, among the s bands, which pull its lower mark down to −15.5 eV, and can pull its centre too, which comes out at −5.78 eV, so neither is given as a value.", "The highest energy at which Rb 4p holds most of the states is −10.68 eV, and the next band begins 5.45 eV above that.", "The remaining notes are on the crystal's structure and ground state.", "The magnetic order is undecided, since the lowest states are too close to rank with confidence. The spins lie 7.6 Å or more apart and hardly couple, so they would be paramagnetic at all but the lowest temperatures.", "The electrons with a U may settle in several states, and this is the lowest that a search found in this cell."]}, "run_times": {"this_property": ["r²SCAN+U single point with density of states (20 atoms, 36 k-points, 280-point k-mesh for the density of states, spin-polarised): 69 s on 16 vCPUs (AMD EPYC)."]}}